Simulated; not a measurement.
{"property": "binding of a point defect to a dislocation", "host": "BAs", "host_structure": "zinc-blende", "dislocation": "30° Shockley partial", "burgers_vector": "1/6⟨112⟩, 1.95 Å long", "line": "⟨110⟩", "glide_plane": "{111}", "core": "As core", "form": "glide set, with its core atoms paired along the line", "defect": "O in place of As", "series": ["Substitutes for As, and its vacancy, at the 30° Shockley partial (As core) in BAs, by defect", "O in place of As at the dislocations of BAs, by dislocation"], "definition": "The defect's energy in the perfect crystal less that at its best place found at the core, each over the same cell without it, so that a positive value means attraction. The defect is defined by the atoms added and removed, and may take any shape. The main value has the Fermi level at the middle of each method's own gap, and on each side the charge that HSE06 makes stable there, among those found. The cores' own bands keep their filling.", "cell": "A periodic cell of 576 atoms, 13.5 Å long along the line, has two straight dislocations of opposite sign, joined by a ribbon of intrinsic stacking fault. Each lies 16 Å from the nearest other, and the cell was strained to cancel its mean stress, except along the line. The two cores are chemically unlike, and can carry opposite charges, which shifts each one's electrostatic potential. One dislocation takes the defect.", "method": "Plane-wave PAW DFT in our DFT code, at 0 K, with no vibrations or spin–orbit coupling. Every run has a cutoff of 330 eV (the middle of its fade, and below the program's default for many elements), with our DFT code's larger frozen core for As, and Gaussian smearing of 0.01 eV. r²SCAN relaxed the structures, at its own lattice. The values in HSE06 and a dielectric-dependent r²SCAN hybrid (10.7% exact exchange, which is 1/ε∞ in r²SCAN) are single points on those. Each supercell's energy follows our DFT code's search for lower electronic states, magnetic ones included. The reference is a perfect supercell of 576 atoms with the same length along the line. Forces are under 0.02 eV/Å, at the k-point (¼, ¼, ¼). Charged cells have Kumagai and Oba's correction, with r²SCAN's static permittivity (a mean of 9.4), and the two cells are aligned by the potential at the atoms farthest from the cores. A charge counts only where our own test finds its carriers bound to the defect, and not spread through the cell or along a core. A carrier that only a hybrid's own relaxation would trap is missed.", "search": "At the core the learned potential PET-MAD made 62 relaxations, from unlike sites and from random leaps. At each charge of the main search another learned potential relaxed 42 starts. DFT relaxed 25 structures: the lowest of those and some sites picked for their strain or bonding, and at other charges its own lowest and some with a bond opened. The perfect crystal was searched likewise, with 6 in DFT.", "known_errors": "This kind of calculation missed its small check against measurements. In Si, r²SCAN binds neutral O 44% and neutral B 90% more strongly than measured, and neutral Au 53% more weakly, though measurements average over sites. A weaker check of sites, mostly against images of nitride alloys, passed with 9 of 10: in eight cases in GaN, AlN and diamond (four from one experiment) r²SCAN puts the solute on the observed side of the core, as its size alone would, and in GaN it picks the dislocation that gathers more Al, but not the one that gathers more Mg. Binding energies in other hosts, and the charge levels, are unchecked. In 15 repeats, a cell with 1.8 times the atoms changed r²SCAN's binding by 0.025 eV (3%) on average, and by up to 0.08 eV (20%) for a charged dopant in GaAs. In 5, a longer line changed it by 0.016 eV (1%) on average. In 29 random cases, two searches from different seeds, one twice as wide and neither with exchanges of atoms, gave main values within 0.05 eV in 25. For a vacancy and an interstitial in SiC they differed by 0.6 and 0.7 eV (19 and 66%). In 6 cases the energy at some charge differed by over 0.1 eV, so the other charges and the levels are less sure. On 67 bindings in 14 semiconductors, r²SCAN in VASP differed by 0.024 eV (2%) on average, and at most by 0.18 eV (43%), for Cu in InP. That leaves out five in which VASP ended in another spin state, and those in which it gave no value. In 58 tests of r²SCAN, PBEsol and RPBE on small cells, these settings gave forces within 0.5% of those at 600 eV with the default cores.", "doubts": ["A charged defect's binding here includes the electrostatic potential of a charged line, which depends on the distance to the other core, and in a real crystal on its screening.", "Some of these results are doubtful; see the notes after them."], "charge": {"at_the_core": -1, "in_the_perfect_crystal": 0}, "binding_energy_eV": {"r²SCAN": 2.65, "HSE06": 2.72, "dielectric-dependent r²SCAN hybrid": 2.71}, "agreement": "All find attraction. They span 0.07 eV, or 3% of their mean size.", "by_charge": {"+1": {"r²SCAN at the core": "leaves holes in a band", "r²SCAN in the perfect crystal": "2 B at 1.47 Å, 0.0 μB"}, "0": {"r²SCAN at the core": "3 B at 1.44–2.68 Å, 1.0 μB", "r²SCAN in the perfect crystal": "2 B at 1.45 Å, 1.0 μB", "binding_eV": {"r²SCAN": 1.95, "HSE06": 2.02}}, "−1": {"r²SCAN at the core": "3 B at 1.44–2.69 Å, 0.0 μB", "r²SCAN in the perfect crystal": "2 B at 1.42 Å, 0.0 μB", "binding_eV": {"r²SCAN": 2.62, "HSE06": 2.77}}, "−2": {"r²SCAN at the core": "3 B at 1.31–2.68 Å, 1.0 μB", "r²SCAN in the perfect crystal": "not calculated"}, "−3": {"r²SCAN at the core": "3 B at 1.32–2.68 Å, 0.0 μB, but not stable while the clean core is neutral, so the core itself may hold these carriers", "r²SCAN in the perfect crystal": "not calculated"}}, "charge_levels": {"about": "Transitions between the charges that count, in eV above the perfect crystal's valence edge, so with no shallow, hydrogen-like ones. HSE06 has only the charges that r²SCAN makes stable, or nearly so, in or near its gap, at the core or in the crystal. The core's are given only within the window in which the clean core stays neutral, as judged by the clean array's bands and by opening a bond to trap two carriers.", "r²SCAN": {"crystal's_gap": 1.4, "in_the_perfect_crystal": {"+1/0": 0.07, "0/−1": 0.67}, "window": [0.11, 0.7], "at_the_core": "none found", "binding_eV_with_the_Fermi_level_at_the_window's_ends": [2.06, 2.63]}, "HSE06": {"crystal's_gap": 1.84, "in_the_perfect_crystal": {"+1/0": 0.44, "0/−1": 0.98}, "window": [0.12, 1.16], "at_the_core": {"0/−1": 0.22, "−1/−2": 1.05}, "binding_eV_with_the_Fermi_level_at_the_window's_ends": [1.69, 2.88]}}, "structures_in_r²SCAN": {"about": "Of the main states. Atoms are given in Å from the guest, with z along the line, and at the core y normal to {111}. The crystal's nearest neighbours are 2.07 Å apart. A Löwdin charge depends on its basis, and suits only a comparison of the two places.", "clean_core": {"period_ang": 6.77, "in_6.77_ang_of_line": {"rings_of_3_4_5_or_7_atoms": {"5": 3}, "atoms_without_their_four_usual_neighbours": {"As bonded to 1 As and 3 B": 2}}, "shortest_and_longest_bonds_ang": {"B–As": [2.01, 2.19], "As–As": [2.6, 2.6]}, "least_and_greatest_bond_angle_deg": [93, 125]}, "at_the_core": {"ang_from_the_core's_middle": 1.1, "side": "the extra half-plane's (compressed)", "clean_site's_Voronoi_volume_percent_over_the_crystal's": 12.8, "clean_site's_neighbours": {"As": 1, "B": 3}, "electron's_potential_energy_at_the_clean_site_over_the_far_atoms'_eV": -0.55, "nearest_atoms": "3 B at 1.44–2.69 Å", "ang_off_its_site": 0.75, "host_atoms_that_moved_over_0.3_bonds": 1, "Lowdin_charge_e": -0.43, "moment_added_to_the_cell_muB": 0.0, "charge_correction_eV": 0.09, "atoms": ["O 0.00 0.00 0.00", "B -1.21 0.78 0.08", "B 0.16 -1.44 -0.14", "B 2.34 1.18 -0.61", "As -2.37 0.35 -1.65", "As -1.66 -2.40 -0.10", "As 1.21 -2.34 1.42", "As -2.44 0.36 1.76", "As 1.22 -2.28 -1.93", "As 3.00 0.38 1.16", "As -1.12 3.03 0.41", "B -2.59 -1.72 1.65", "B -2.56 -1.72 -1.78", "As 0.29 0.23 3.60", "B 2.01 1.08 2.85", "B 0.29 -1.76 3.19"]}, "in_the_perfect_crystal": {"nearest_atoms": "2 B at 1.45 Å", "ang_off_its_site": 0.67, "host_atoms_that_moved_over_0.3_bonds": 0, "Lowdin_charge_e": -0.42, "moment_added_to_the_cell_muB": 1.0, "guest's_Hirshfeld_moment_muB": 0.05, "relaxation_volume_from_the_cell's_pressure_ang3": -2.3, "atoms": ["O 0.00 0.00 0.00", "B 1.23 0.76 0.00", "B -0.31 -1.41 0.00", "B -1.67 1.18 1.92", "B -1.67 1.18 -1.92", "As 0.47 -2.36 1.70", "As 2.38 0.34 1.70", "As 0.47 -2.36 -1.70", "As 2.38 0.34 -1.70", "As 1.31 3.00 0.00", "As -2.39 -2.24 0.00", "B 2.42 -1.71 1.73", "B 2.42 -1.71 -1.73", "As -0.54 0.38 3.38", "As -0.54 0.38 -3.38"]}}, "notes_on_the_results": {"doubts": ["In r²SCAN the clean cell would itself take up charge at that Fermi level, so the neutral line isn't the true reference there.", "Our DFT code warned of gap_may_close in HSE06 and the dielectric-dependent r²SCAN hybrid."]}, "run_times": ["r²SCAN relaxation of the host alone in the dipole's cell, with a search for lower electronic states, in our DFT code (576 atoms): 33 s on one H100.", "a search of a defect's sites and shapes, with the learned potential PET-MAD, 2 runs (576 atoms): 322 to 464 s each on 16 vCPUs (Intel Xeon).", "r²SCAN relaxation of the defect in the dipole's cell, with a search for lower electronic states, in our DFT code, 25 runs (576 atoms): 22 to 101 s each on one H100.", "relaxations with a learned potential, and not DFT, 9 runs (576 atoms): 4 to 11 s each on one shared H100.", "r²SCAN relaxation of the host after the guest has left, in the dipole's cell, with a search for lower electronic states, in our DFT code, 6 runs (576 atoms): 25 to 39 s each on one H100.", "HSE06 single point of the defect in the dipole's cell, with a search for lower electronic states, in our DFT code, 4 runs (576 atoms): 39 s each on one H100.", "HSE06 single point of the host alone in the dipole's cell, with a search for lower electronic states, in our DFT code (576 atoms): 39 s on one H100.", "r²SCAN relaxation of carriers that the clean core traps, in the dipole's cell, with a search for lower electronic states, in our DFT code, 2 runs (576 atoms): 25 to 28 s each on one H100.", "HSE06 single point of carriers that the clean core traps, in the dipole's cell, with a search for lower electronic states, in our DFT code (576 atoms): 38 s on one H100.", "dielectric-dependent r²SCAN hybrid single point of the defect in the dipole's cell, with a search for lower electronic states, in our DFT code (576 atoms): 49 s on one H100.", "dielectric-dependent r²SCAN hybrid single point of the host alone in the dipole's cell, with a search for lower electronic states, in our DFT code (576 atoms): 48 s on one H100.", "r²SCAN relaxation of the host alone in the perfect supercell, with a search for lower electronic states, in our DFT code (576 atoms): 20 s on one H100.", "r²SCAN relaxation of the defect in the perfect supercell, with a search for lower electronic states, in our DFT code, 6 runs (576 atoms): 27 to 70 s each on one H100.", "HSE06 single point of the defect in the perfect supercell, with a search for lower electronic states, in our DFT code, 3 runs (576 atoms): 36 to 50 s each on one H100.", "HSE06 single point of the host alone in the perfect supercell, with a search for lower electronic states, in our DFT code (576 atoms): 38 s on one H100.", "dielectric-dependent r²SCAN hybrid single point of the defect in the perfect supercell, with a search for lower electronic states, in our DFT code (576 atoms): 46 s on one H100.", "dielectric-dependent r²SCAN hybrid single point of the host alone in the perfect supercell, with a search for lower electronic states, in our DFT code (576 atoms): 47 s on one H100."]}